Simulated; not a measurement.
{"material": "amorphous N₃₁H₂₆Si₂₃C₂₀ at 2.621 g/cm³", "nominal_atomic_percent": {"C": 20.0, "H": 26.0, "N": 31.0, "Si": 23.0}, "how_its_cells_were_made": "Learned potentials (NEPs) cooled 6 melts of about 122 atoms (starting temperature 4000 K) at 8.8 to 35 K/ps, at the stated density. Of several coolings of each, the amorphous one of lowest energy was annealed by the learned potential PET-MAD. The amorphous ones were 6 from NEP89. VASP, in r²SCAN+rVV10 without spin, then relaxed each glass's atoms at 0 K. Springs hindered gas molecules from forming while it was hot. The density is an input. So fast a quench leaves far more dangling bonds than a real film has, and the composition may really crystallise or unmix.", "remarks": ["Some of these results are doubtful; see the notes after them."], "cell": "Number 5 of 6. One cell's values scatter about the glass's.", "atoms_in_the_cell": {"C": 25, "H": 32, "N": 38, "Si": 28}, "structure": {"method": "A learned potential's quench, last relaxed in r²SCAN+rVV10 by our DFT code.", "cubic_cell_side_angstrom": 10.151, "positions_angstrom": {"C": [[7.31, 7.65, 4.61], [2.14, 1.61, 6.85], [1.53, 0.28, 4.94], [5.89, 8.01, 5.05], [2.61, 0.54, 7.53], [5.23, 5.65, 0.0], [8.37, 7.0, 2.32], [6.26, 6.3, 9.28], [3.13, 8.39, 7.72], [1.44, 8.12, 0.24], [1.52, 6.8, 0.96], [3.46, 9.13, 0.8], [5.32, 4.18, 0.16], [4.95, 1.26, 5.46], [3.38, 6.98, 7.45], [1.87, 9.28, 5.7], [6.37, 3.49, 0.62], [6.3, 5.88, 7.82], [7.74, 4.04, 0.57], [1.7, 1.5, 5.54], [2.59, 9.41, 6.95], [2.21, 9.26, 0.31], [0.37, 6.39, 0.02], [7.32, 7.39, 3.08], [6.2, 4.41, 7.5]], "H": [[3.11, 9.29, 3.69], [4.34, 1.78, 4.73], [8.19, 7.07, 1.26], [3.79, 8.14, 1.06], [3.31, 8.67, 8.73], [4.68, 1.47, 7.47], [4.06, 6.6, 8.2], [2.6, 1.11, 1.55], [5.93, 1.06, 5.01], [2.43, 6.25, 0.71], [7.88, 4.97, 1.14], [6.67, 4.91, 2.75], [5.49, 6.36, 7.29], [4.92, 9.1, 8.69], [4.47, 0.3, 5.66], [2.99, 0.67, 8.53], [1.42, 2.41, 5.05], [2.52, 6.31, 7.56], [9.58, 6.16, 0.49], [5.79, 9.08, 5.24], [5.33, 6.07, 1.01], [8.07, 4.28, 9.71], [4.22, 5.92, 9.83], [6.01, 7.35, 9.32], [5.61, 7.52, 5.97], [1.87, 0.04, 10.03], [7.24, 6.2, 9.74], [6.55, 3.72, 8.28], [0.57, 8.91, 2.53], [3.78, 6.78, 6.46], [6.64, 4.17, 6.52], [6.42, 0.83, 7.64]], "N": [[10.05, 2.17, 3.51], [2.04, 4.01, 3.66], [7.87, 6.53, 5.42], [1.9, 6.4, 4.91], [5.56, 9.34, 9.45], [0.8, 5.35, 9.28], [0.97, 2.72, 9.1], [0.38, 7.8, 9.66], [4.66, 3.19, 2.89], [6.19, 7.97, 2.45], [9.6, 5.08, 3.86], [8.2, 7.95, 8.11], [1.27, 6.73, 2.36], [1.34, 4.39, 6.65], [8.18, 3.37, 5.32], [9.25, 1.44, 0.48], [0.48, 9.82, 2.08], [5.08, 2.01, 6.71], [3.46, 3.75, 8.26], [7.16, 0.13, 7.68], [0.09, 3.83, 1.51], [8.87, 2.21, 7.72], [3.4, 8.38, 3.38], [3.99, 1.62, 10.04], [4.15, 6.07, 3.27], [0.41, 7.23, 7.09], [7.62, 2.45, 2.76], [4.03, 4.39, 5.48], [6.53, 4.94, 3.75], [8.58, 0.52, 5.27], [2.68, 3.88, 0.87], [9.85, 10.13, 8.11], [2.37, 1.56, 2.43], [8.92, 5.14, 7.42], [7.9, 9.28, 0.44], [8.15, 9.91, 2.84], [9.95, 8.04, 4.34], [5.73, 0.6, 1.75]], "Si": [[8.46, 3.6, 6.95], [9.85, 8.4, 8.16], [8.61, 0.64, 7.0], [0.41, 3.82, 3.18], [1.0, 7.73, 5.54], [8.79, 2.83, 1.43], [6.82, 9.46, 1.85], [2.62, 6.86, 3.42], [8.49, 1.98, 4.22], [0.44, 5.55, 7.59], [4.7, 0.26, 0.39], [4.59, 3.64, 6.96], [8.58, 9.14, 4.34], [9.1, 10.11, 1.38], [9.91, 6.68, 3.22], [1.95, 3.15, 7.73], [2.32, 4.77, 5.23], [4.9, 7.63, 3.55], [2.99, 3.14, 2.44], [8.04, 4.98, 4.57], [7.21, 9.2, 8.99], [9.87, 1.56, 9.02], [7.87, 6.54, 7.15], [1.05, 0.85, 3.22], [4.86, 4.6, 3.9], [3.84, 3.24, 9.89], [1.13, 3.93, 0.17], [6.0, 2.32, 2.03]]}}, "density": {"method": "It's an input.", "g_per_cm3": 2.62}, "pressure": {"method": "The static pressure at that density, in r²SCAN+rVV10 by our DFT code.", "known_error": "It was within 1.5 GPa of VASP's in 19 films. It depends on the quench, and isn't a prediction of a deposited film's stress.", "gpa": 5.5}, "thermal_conductivity": {"method": "Calculated by the harmonic theory of Allen and Feldman, in r²SCAN+rVV10 without spin, by our plane-wave PAW DFT code. That relaxed the cell's atoms again at its volume, to 0.003 eV/Å, and found its force constants by perturbation theory, at 500 eV and the k-point (¼, ¼, ¼). They were interpolated to 4×4×4 wavevectors. The long-ranged forces of the Born charges are left out in this cell, where the filled and empty levels at that k-point, which may be a defect's, lie within 0.5 eV, and the levels there are smeared by 0.05 eV. A mode's diffusivity sums its couplings to the others by the heat flux, and we gave that sum's delta function a Gaussian's standard deviation of 2 meV, which is four spacings of the lower half of the modes. The modes have Bose–Einstein statistics, and the structure is frozen at every temperature. Anharmonicity, the long free paths of sound waves, any electrons' heat and a film's interfaces are left out.", "known_error": "It failed its check, and can read far too low. For 17 films of silicon nitride, silicon and carbon at room temperature, it gave a median 0.7 of the measured value, and 0.4 to 1.0 for eight in ten. It told them apart no better than one constant does. Hydrogenated silicon came out at a third of the measured value, and a bulk diamond-like carbon at under a tenth. Three carbon films read 0.8 to 1.5 at room temperature, and 0.4 to 0.9 at 100 K.", "cautions": ["Some of these results are doubtful; see the notes after them."], "at_300_k_w_per_m_k": 1.17, "along_x_y_and_z_at_300_k_w_per_m_k": [1.2, 1.2, 1.11], "by_temperature_w_per_m_k": {"100 K": 0.451, "150 K": 0.716, "200 K": 0.917, "250 K": 1.06, "300 K": 1.17, "400 K": 1.31, "500 K": 1.39, "600 K": 1.45}, "notes_on_the_results": {"cautions": ["In this cell, halving or doubling the Gaussian changes the value at 100 K by 12%."]}}, "notes_on_the_results": {"remarks": ["The cells together hold free molecules, which a real film might lose: 1 CH4."]}, "run_times": ["r²SCAN+rVV10 relaxation, perturbation theory and Allen–Feldman sums in our DFT code (123 atoms): 652 s on 16 vCPUs (AMD EPYC)."]}